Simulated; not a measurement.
{"formula": "TaSb3O8", "space_group": "Pc", "property": "electric field gradients and quadrupole couplings", "method": {"name": "r²SCAN", "program": "dft", "known_error": "In our tests on 74 crystals, 83 quadrupole couplings of various elements lay typically 10% from the measured ones, and within 25% four times in five, though small ones can be far off."}, "notes": ["The gradients are for atoms at rest. Vzz is the tensor's principal value of largest size. A coupling is the size of eQVzz/h, for the isotope's tabulated quadrupole moment Q (Stone, IAEA, INDC(NDS)-0833, 2021). A site's number counts its element's sites in the structure's order.", "Spin–orbit coupling is left out, which can move the gradients at and beside Ta and Sb. In our tests it moved some heavy elements' by next to nothing, and Bi's in Bi₂Se₃ by over half.", "The remaining notes are on the crystal's structure and ground state.", "The gap in r²SCAN is typically 20 to 30% too narrow, by our tests."], "caution": "Some of these results are doubtful; see the notes after them.", "structure": {"cell": {"a": 4.896, "b": 5.506, "c": 12.825, "beta": 112.31}, "sites": [["Ta", "2a", 0, 0.1194, 0], ["Sb", "2a", 0.2938, 0.2239, 0.7512], ["Sb", "2a", 0.5074, 0.381, 0.5032], ["Sb", "2a", 0.7044, 0.2715, 0.2521], ["O", "2a", 0.1712, 0.3921, 0.9554], ["O", "2a", 0.2373, 0.1096, 0.4521], ["O", "2a", 0.3241, 0.0977, 0.1602], ["O", "2a", 0.4965, 0.4011, 0.6617], ["O", "2a", 0.5094, 0.4302, 0.3482], ["O", "2a", 0.6852, 0.0706, 0.8498], ["O", "2a", 0.7634, 0.3321, 0.0568], ["O", "2a", 0.8492, 0.1673, 0.5596]], "relaxed_in": "r²SCAN", "starting_structure": "a calculated one from the Materials Project"}, "values": {"sites": {"Ta": {"Vzz_1e21_V_per_m2": 21.8, "asymmetry": 0.26, "isotope": "181Ta", "quadrupole_coupling_size_MHz": 1671, "highest_NQR_line_MHz": 356}, "Sb1": {"Vzz_1e21_V_per_m2": -32.7, "asymmetry": 0.2, "Vzz_axis": "at 43° to its shortest bond (to O)", "isotope": "121Sb", "quadrupole_coupling_size_MHz": 429, "highest_NQR_line_MHz": 128}, "Sb2": {"Vzz_1e21_V_per_m2": 12.7, "asymmetry": 0.16, "Vzz_axis": "along c (towards a neighbouring O)", "isotope": "121Sb", "quadrupole_coupling_size_MHz": 167, "highest_NQR_line_MHz": 49.8}, "Sb3": {"Vzz_1e21_V_per_m2": -33.7, "asymmetry": 0.3, "Vzz_axis": "at 46° to its shortest bond (to O)", "isotope": "121Sb", "quadrupole_coupling_size_MHz": 442, "highest_NQR_line_MHz": 130}, "O1": {"Vzz_1e21_V_per_m2": 7.49, "asymmetry": 0.34, "isotope": "17O", "quadrupole_coupling_size_MHz": 4.63, "highest_NQR_line_MHz": 1.36}, "O2": {"Vzz_1e21_V_per_m2": 9.37, "asymmetry": 0.23, "isotope": "17O", "quadrupole_coupling_size_MHz": 5.8, "highest_NQR_line_MHz": 1.72}, "O3": {"Vzz_1e21_V_per_m2": -7.45, "asymmetry": 0.79, "isotope": "17O", "quadrupole_coupling_size_MHz": 4.61, "highest_NQR_line_MHz": 1.26}, "O4": {"Vzz_1e21_V_per_m2": -9.99, "asymmetry": 0.49, "isotope": "17O", "quadrupole_coupling_size_MHz": 6.19, "highest_NQR_line_MHz": 1.78}, "O5": {"Vzz_1e21_V_per_m2": -9.65, "asymmetry": 0.76, "isotope": "17O", "quadrupole_coupling_size_MHz": 5.97, "highest_NQR_line_MHz": 1.65}, "O6": {"Vzz_1e21_V_per_m2": -5.73, "asymmetry": 0.98, "isotope": "17O", "quadrupole_coupling_size_MHz": 3.55, "highest_NQR_line_MHz": 0.941}, "O7": {"Vzz_1e21_V_per_m2": 8.11, "asymmetry": 0.45, "isotope": "17O", "quadrupole_coupling_size_MHz": 5.02, "highest_NQR_line_MHz": 1.45}, "O8": {"Vzz_1e21_V_per_m2": 9.7, "asymmetry": 0.34, "isotope": "17O", "quadrupole_coupling_size_MHz": 6.0, "highest_NQR_line_MHz": 1.76}}}, "ground_state": {"method": "r²SCAN", "program": "dft", "energy_above_hull_meV_per_atom": 0, "magnetic_order": "none"}, "notes_on_the_results": {"notes": ["By Löwdin's projections, Sb1's p orbital along the axis of Vzz holds 0.77 electrons, and the two across it 0.50 each on average; Sb2's p orbital along the axis of Vzz holds 0.58 electrons, and the two across it 0.58 each on average; Sb3's p orbital along the axis of Vzz holds 0.78 electrons, and the two across it 0.50 each on average. These counts move charge from anions to cations, so they compare only between sites with like neighbours, and to about 0.03 electron. In our tests such counts followed large changes of a gradient, but not always those of about 10%.", "Where the asymmetry is near 1, Vzz's sign and axis say little.", "The remaining notes are on the crystal's structure and ground state.", "An estimate puts this formula's other structure higher. It rests on a stored DFT result in the DFT code's r²SCAN+D4, shifted by a fit to the scale of the DFT code's r²SCAN. Only the shift depends on a structure that a learned potential relaxed."]}, "run_times": {"this_property": ["r²SCAN single point with electric field gradients (24 atoms, 120 k-points): 18 s on 16 vCPUs (AMD EPYC).", "r²SCAN single point (24 atoms, 120 k-points): 23 s on 16 vCPUs (AMD EPYC).", "Together these used 11 vCPU-minutes."]}}